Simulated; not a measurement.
{"formula": "CuFe(PO4)2", "space_group": "P1", "property": "plasma frequency and Fermi velocity", "method": {"name": "r²SCAN+U (U = 3 eV on Cu and 2.5 eV on Fe)", "program": "The DFT code and BoltzTraP2 26.3.1", "known_error": "In our tests on 28 metals, its plasma frequencies missed the measured ones by 13% in the median and were mostly too high, most of all in the magnets Fe and FeSn, at 1.7 and 2.6 times the measured."}, "notes": ["BoltzTraP2 interpolated the bands from 666 irreducible k-points. The sums over the Fermi surface are at 300 K, without spin–orbit coupling. The plasma frequency is Drude's, unscreened. All electrons are taken to have one mean free path λ, which isn't calculated. Correlations that make electrons heavier are left out.", "These figures depend on the U, and this method can leave a real Mott insulator metallic.", "These are the figures of the magnetic order that is given, and can change much with that order.", "The remaining notes are on the crystal's structure and ground state.", "r²SCAN+U can choose the wrong magnetic order, or give one to a crystal that really has none.", "With a U, an order of the d orbitals can distort a crystal far more than it really does."], "caution": "Some of these results are doubtful; see the notes after them.", "structure": {"cell": {"a": 8.215, "b": 8.319, "c": 8.465, "alpha": 117.88, "beta": 91.78, "gamma": 118.67}, "sites": [["Cu", "1a", 0, 0, 0], ["Cu", "1a", 0.1416, 0.7201, 0.8714], ["Cu", "1a", 0.6399, 0.7144, 0.3576], ["Fe", "1a", 0.2837, 0.4259, 0.7144], ["Fe", "1a", 0.5014, 0.0076, 0.4988], ["Fe", "1a", 0.7827, 0.4262, 0.2215], ["P", "1a", 0.0819, 0.9249, 0.3249], ["P", "1a", 0.1987, 0.5014, 0.3867], ["P", "1a", 0.3861, 0.2019, 0.9041], ["P", "1a", 0.597, 0.9285, 0.1045], ["P", "1a", 0.6927, 0.5057, 0.6153], ["P", "1a", 0.8967, 0.2292, 0.8187], ["O", "1a", 0.0257, 0.5265, 0.3747], ["O", "1a", 0.0377, 0.8711, 0.1226], ["O", "1a", 0.0397, 0.4051, 0.7846], ["O", "1a", 0.1205, 0.1415, 0.4806], ["O", "1a", 0.1574, 0.2856, 0.2295], ["O", "1a", 0.2421, 0.5518, 0.5882], ["O", "1a", 0.2445, 0.0279, 0.9413], ["O", "1a", 0.2528, 0.9039, 0.3518], ["O", "1a", 0.2937, 0.3197, 0.8828], ["O", "1a", 0.3862, 0.7438, 0.9569], ["O", "1a", 0.3879, 0.681, 0.3865], ["O", "1a", 0.4367, 0.0946, 0.733], ["O", "1a", 0.5365, 0.5068, 0.7063], ["O", "1a", 0.5649, 0.3979, 0.0838], ["O", "1a", 0.6148, 0.1449, 0.1774], ["O", "1a", 0.6199, 0.902, 0.2713], ["O", "1a", 0.6689, 0.5338, 0.45], ["O", "1a", 0.678, 0.2931, 0.5475], ["O", "1a", 0.7189, 0.0335, 0.6417], ["O", "1a", 0.7423, 0.9166, 0.0015], ["O", "1a", 0.8541, 0.3388, 0.9949], ["O", "1a", 0.8923, 0.7468, 0.3284], ["O", "1a", 0.9011, 0.6931, 0.7659], ["O", "1a", 0.9861, 0.1017, 0.8292]], "relaxed_in": "r²SCAN+U (U = 3 eV on Cu and 2.5 eV on Fe)", "starting_structure": "a calculated one from the Alexandria database"}, "values": {"plasma_frequency_eV": 0.35, "rms_fermi_velocity_1e5_m_per_s": 0.74, "resistivity_times_mean_free_path_1e-16_ohm_m2": 336, "lowest_plasma_frequency_eV": 0.18, "highest_plasma_frequency_eV": 0.53, "resistivity_times_mean_free_path_along_best_axis_1e-16_ohm_m2": 159, "resistivity_times_mean_free_path_along_worst_axis_1e-16_ohm_m2": 847, "spin_polarisation_of_current_percent": 100}, "ground_state": {"method": "r²SCAN+U", "program": "dft", "energy_above_hull_meV_per_atom": 113, "magnetic_order": "ferrimagnetic", "kind_of_order_is_decided_in_this_method": false}, "notes_on_the_results": {"notes": ["The plasma frequency is 0.53 eV along [101], 0.23 at 5° from the normal to the ac plane and 0.18 at 5° from [10−1], with a root mean square of 0.35.", "The resistivity times λ is 159 × 10⁻¹⁶ Ω m² at 2° from [101], 692 at 2° from the normal to the ac plane and 847 at 3° from [10−1], with a harmonic mean of 336.", "The mean plasma frequency is 0.35 eV for the majority spin and 0.01 eV for the minority spin, which add in squares. In these sums the two spins have 0.10 and 0.00 states per eV and atom. With one relaxation time, the current's spin polarisation is 100%, in favour of the majority spin.", "A plasma frequency under 0.2 eV may be mostly the k-mesh's noise.", "The remaining notes are on the crystal's structure and ground state.", "The crystal's relaxation moved far from the starting structure.", "The crystal's relaxation began in space group R3 with 36 atoms in the primitive cell, and didn't keep that symmetry.", "Another structure of this formula, one from Alexandria in space group P2_1/m, lies 22 meV per atom below the crystal.", "The magnetic order is undecided, since the lowest states are too close to rank with confidence.", "The ground state's Fermi level lies about 0.3 eV below a gap of about 0.5 eV, with 1 hole between them for every 36 atoms.", "The crystal comes out as a metal with its U, which suits insulators: a U favours moments, and an order of charges or orbitals that would open a gap can be missed."]}, "run_times": {"this_property": ["r²SCAN+U single point with band energies, 9 runs (36 atoms, 6×6×6 k-mesh, spin-polarised): from 3.1 min (bands at 160 k-points) to 15 min (bands at 260 k-points) on 16 vCPUs, summing to 55 min.", "BoltzTraP2, band interpolation and Boltzmann transport, 3 runs (36 atoms, 14 bands): from 4 s (106 irreducible k-points) to 4 s (666 irreducible k-points) on 4 vCPUs (Intel Xeon), summing to 12 s.", "Together these used 15 vCPU-hours."]}}